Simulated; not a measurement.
{"formula": "CaLa3Al8", "space_group": "P3m1", "property": "optical response and colour of a metal", "method": {"name": "r²SCAN", "program": "dft", "known_error": "In our tests on 21 metals, its reflectance near 633 nm missed the measured one by 4 percentage points in the median, but by 19 to 28 in copper, TiN and AuAl₂, and in an earlier test by 38 in VN."}, "notes": ["The spectrum is that of independent particles, without local fields or spin–orbit coupling. The free electrons' damping isn't calculated, but taken as 0.1 eV. The transitions between bands are smeared by 0.1 eV, and their lifetimes, which would smooth peaks and dips, are left out.", "A reflectance is a flat surface's at normal incidence, and the colour is that of its mirror reflection in daylight. They and ε are means over polarisations. The film is free-standing and has that mean ε, and the sunlight is AM1.5G. The sphere is far smaller than the wavelength, and a value for a range is a mean over photon energy.", "r²SCAN misplaces the f levels of La, so the transitions from or to them are unreliable.", "The lowest plasmon is taken as the first energy at which ε₁ rises through zero with an ε₂ under 2, or under 5 if that zero is sharp. The strongest peak of energy loss can lie far higher. Over 8 eV ε₁ often grazes zero, so the plasmon can be many eV wide, and another zero could have counted. Its energy hasn't been tested against measurement."], "caution": "The crystal's structure or ground state is in some doubt; see the notes after the results.", "structure": {"cell": {"a": 5.732, "c": 9.371}, "sites": [["Ca", "1a", 0, 0, 0], ["La", "1a", 0, 0, 0.3659], ["La", "1b", "1/3", "2/3", 0.5061], ["La", "1b", "1/3", "2/3", 0.8658], ["Al", "1c", "2/3", "1/3", 0.4293], ["Al", "1c", "2/3", "1/3", 0.9343], ["Al", "3d", 0.4964, 0.5036, 0.1822], ["Al", "3d", 0.8365, 0.1635, 0.684]], "relaxed_in": "r²SCAN", "starting_structure": "a calculated one from the Alexandria database"}, "values": {"unscreened_plasma_energy_of_free_electrons_eV": 3.02, "polarisation_of_plasmon_and_onset": "none, as they are those of the mean ε", "lowest_plasmon_eV": 13.08, "interband_onset_eV": null, "reflectance_percent": {"450 nm": 64, "550 nm": 63, "633 nm": 62, "650 nm": 62}, "permittivity_at_633_nm": {"ε1": -4.3, "ε2": 28}, "interband_ε2": {"0.5 eV": 98, "0.75 eV": 54, "1 eV": 39, "1.25 eV": 34, "1.5 eV": 31, "2 eV": 27, "3 eV": 14, "5 eV": 7.0}, "plasmonic_quality_−ε1/ε2_at_633_nm": 0.15, "colour_CIELAB": {"L*": 83, "a*": -1, "b*": -1, "C*": 1}, "sunlight_absorbed_by_an_opaque_piece_percent": 36, "daylight_through_a_10_nm_film_percent": 16, "width_of_hyperbolic_range_eV": 0.0, "absorption_of_a_small_sphere_in_water_um2_per_um3": {"400 to 700 nm": 13, "700 to 1350 nm": 4.3}, "mean_interband_ε2_from_800_to_2500_nm": 46}, "ground_state": {"method": "r²SCAN", "program": "dft", "energy_above_hull_meV_per_atom": 25, "magnetic_order": "none"}, "notes_on_the_results": {"notes": ["The free electrons' plasma energy is 3.02 eV (3.0 across c and 3.1 along c). With the transitions between bands, the lowest plasmon lies at 13.08 eV, where the mean ε₁ rises through zero and ε₂, with the free electrons' part, is 0.17.", "The mean ε₂ of the transitions between bands is already over 1 at 0.3 eV, the lowest energy that is looked at, so no onset is given. A clear window, in which it stays under 1 just above the plasmon, is looked for only where the plasmon lies under 5 eV.", "At 633 nm, depending on the polarisation, it reflects 61% across c and 63% along c, a contrast of 2 points.", "The absorption of a small sphere of it in water has no strong, clear peak between 0.5 and 5 eV, but rises to 74 μm² per μm³ by 5 eV. The sphere's plasmon needs ε₁ near −3.5 and a small ε₂.", "From 1.34 eV to 1.59 eV, ε₁ is negative for one polarisation and positive for another. But to count as hyperbolic it has to be larger in size than ε₂ in both, and no such range is 0.05 eV wide. Within that stretch it comes nearest at 1.44 eV, where ε is 0.52 + 31i across c and −9.4 + 35i along c.", "The remaining notes are on the crystal's structure and ground state.", "Another structure of this formula, one from Alexandria in space group R3m, lies 21 meV per atom below the crystal."]}, "run_times": {"this_property": ["r²SCAN single point with independent-particle optics (12 atoms, 288 k-points, 153 bands, k·p interpolation between the k-points): 1.7 min on 4 vCPUs (AMD EPYC)."]}}